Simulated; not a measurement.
{"formula": "BaAl2SnS6", "space_group": "C2/c", "property": "effective masses", "method": {"name": "r²SCAN+rVV10 without spin–orbit coupling or phonons, as the bare bands' conductivity masses, averaged over each edge's carriers at 300 K", "program": "The DFT code and BoltzTraP2 26.3.1", "known_error": "We have no test on bands as narrow as its holes', whose masses depend strongly on the functional, and whose real carriers often hop as small polarons, while in our tests the electrons' masses of 12 semiconductors were 8% off HSE06's."}, "notes": ["A carrier's mass is the harmonic mean over directions.", "The distance to the next band is the least at one k-point, among the states within 0.1 eV of the edge.", "Spin–orbit coupling on its heavy atoms can change the masses markedly."], "caution": "The crystal's structure or ground state is in some doubt; see the notes after the results.", "values": {"electron_mass_mₑ": 0.39, "electron_masses_by_direction_mₑ": {"at 13° from a": 0.27, "across that direction": 0.52}, "electron_density_of_states_mass_mₑ": 0.39, "effective_density_of_conduction_states_at_300_K_per_cm3": 6e+18, "conduction_bottom_at": "Γ", "distance_to_the_next_conduction_band_eV": 0.89, "hole_mass_mₑ": 3.1, "hole_masses_by_direction_mₑ": {"at 22° from [101]": 2.4, "at 12° from [10−1]": 3.4, "along b": 3.6}, "hole_density_of_states_mass_mₑ": 5.9, "effective_density_of_valence_states_at_300_K_per_cm3": 3.6e+20, "valence_top_at": "Γ", "distance_to_the_next_valence_band_eV": 0.0}, "structure": {"cell": {"a": 12.638, "b": 11.273, "c": 6.945, "beta": 107.38}, "sites": [["Ba", "4e", 0, 0.1765, 0.25], ["Al", "8f", 0.2087, 0.0912, 0.7791], ["Sn", "4e", 0, 0.6034, 0.25], ["S", "8f", 0.1034, 0.4162, 0.1323], ["S", "8f", 0.1487, 0.2753, 0.6708], ["S", "8f", 0.1375, 0.0329, 0.0179]], "relaxed_in": "r²SCAN+rVV10", "starting_structure": "a calculated one from the Alexandria database"}, "ground_state": {"method": "r²SCAN+rVV10", "program": "dft", "energy_above_hull_meV_per_atom": 83, "magnetic_order": "none"}, "notes_on_the_results": {"notes": ["The remaining notes are on the crystal's structure and ground state.", "The crystal's relaxation moved far from the starting structure.", "At its size, the gap in r²SCAN+rVV10 is typically 20 to 40% too narrow, by our tests, and can be under half the real one."]}, "run_times": {"this_property": ["r²SCAN+rVV10 single point with band energies, 6 runs (20 atoms, 24 k-points): from 10 s (bands at 39 k-points) to 30 s (bands at 320 k-points) on 16 vCPUs (AMD EPYC), summing to 2.2 min.", "r²SCAN+rVV10 single point with band energies (20 atoms, 24 k-points, bands at 1 k-point): 14 s on 4 vCPUs (AMD EPYC).", "BoltzTraP2, band interpolation and Boltzmann transport (20 atoms, 6 bands, 773 irreducible k-points): 24 s on 4 vCPUs (AMD EPYC).", "Together these used 39 vCPU-minutes."]}}